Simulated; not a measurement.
{"formula": "Ce3Ru4Al12", "space_group": "P6_3/mmc", "property": "a calculation that gave no result", "of": {"calculation": "magnetocrystalline anisotropy", "settings": {"functional": "r2SCAN", "self-consistent": false}}, "method": {"name": "magnetocrystalline anisotropy, for the crystal as relaxed in r²SCAN", "program": "dft"}, "notes": ["The remaining notes are on the crystal's structure and ground state.", "r²SCAN leaves the 4f electron of trivalent Ce at the Fermi level, which can make an insulator a metal. A partly filled 4f shell has several states in r²SCAN, and a calculation can end in one that is up to 0.1 eV per atom above the lowest.", "r²SCAN can give a metal moments that are too large, or that the real one lacks, and can choose the wrong order."], "structure": {"cell": {"a": 8.858, "c": 9.534}, "sites": [["Ce", "6h", 0.1935, 0.387, 0.25], ["Ru", "2a", 0, 0, 0], ["Ru", "6g", 0.5, 0, 0], ["Al", "2b", 0, 0, 0.25], ["Al", "4f", "1/3", "2/3", 0.0028], ["Al", "6h", 0.5618, 0.1236, 0.25], ["Al", "12k", 0.162, 0.324, 0.5777]], "relaxed_in": "r²SCAN", "starting_structure": "a measured one from the Crystallography Open Database"}, "ground_state": {"method": "r²SCAN", "program": "dft", "energy_above_hull_meV_per_atom": 0, "magnetic_order": "antiferromagnetic"}, "notes_on_the_results": {"notes": ["The anisotropy is not settled, since the spins' response to spin–orbit coupling could not be solved."]}, "run_times": {"this_calculation": ["r²SCAN single point with force-theorem magnetic anisotropy, stopped by an error (38 atoms, 100 k-points, spin-polarised): 7.9 min on 16 vCPUs (AMD EPYC)."]}}